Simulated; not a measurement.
{"formula": "Li2In2SiSe6", "space_group": "Cc", "property": "relaxed structure and ground state", "method": {"name": "r²SCAN", "program": "ABINIT 10.8.3", "in_general": "The crystal is relaxed with density functional theory in ABINIT, a plane-wave PAW code, using r²SCAN, a meta-GGA functional, with spin. DFT starts from a learned potential's guess (PET-MAD or PET-OMat) where that lies near the starting structure, and from the starting structure too where the guess goes far. A few collinear magnetic orders are tried wherever a moment survives, and the relaxation keeps the starting symmetry unless such an order lowers it. All this is at 0 K, for perfectly ordered crystals, without zero-point energy, spin–orbit coupling, a Hubbard U or long-range dispersion forces. ABINIT's PAW files are the JTH set, which was made with PBE."}, "structure": {"cell": {"a": 12.756, "b": 7.451, "c": 12.701, "beta": 109.71}, "sites": [["Li", "4a", 0, 0.1013, 0], ["Li", "4a", 0.2081, 0.2978, 0.6629], ["In", "4a", 0.0195, 0.4055, 0.3099], ["In", "4a", 0.3436, 0.0667, 0.0072], ["Si", "4a", 0.2732, 0.2312, 0.2502], ["Se", "4a", 0.0153, 0.2556, 0.4938], ["Se", "4a", 0.1988, 0.2593, 0.0624], ["Se", "4a", 0.2041, 0.0183, 0.8024], ["Se", "4a", 0.2262, 0.478, 0.3292], ["Se", "4a", 0.3946, 0.2327, 0.6204], ["Se", "4a", 0.4608, 0.2468, 0.3032]], "relaxed_in": "r²SCAN", "starting_structure": "a measured one from the Crystallography Open Database", "before_relaxation": {"space_group": "Cc", "cell": {"a": 12.621, "b": 7.379, "c": 12.58, "beta": 109.7}, "sites": [["Li", "4a", 0, 0.099, 0], ["Li", "4a", 0.2094, 0.312, 0.6569], ["In", "4a", 0.0208, 0.4053, 0.3112], ["In", "4a", 0.3433, 0.0672, 0.0079], ["Si", "4a", 0.2745, 0.2318, 0.2524], ["Se", "4a", 0.0157, 0.2563, 0.4948], ["Se", "4a", 0.1995, 0.2632, 0.0634], ["Se", "4a", 0.2034, 0.0186, 0.8032], ["Se", "4a", 0.2287, 0.4793, 0.3331], ["Se", "4a", 0.3962, 0.2323, 0.6213], ["Se", "4a", 0.4631, 0.2473, 0.3029]]}}, "values": {"volume_Å3_per_atom": 25.83, "density_g_per_cm3": 4.36, "formation_energy_eV_per_atom": -0.91, "band_gap_eV": 1.98, "least_direct_gap_eV": 1.98, "magnetic_order": "none"}, "measured": ["Measured at an unlisted temperature: a = 12.621 Å, b = 7.379 Å, c = 12.580 Å and β = 109.70° (Yin et al., Inorganic Chemistry, 2012; COD 4329225). The relaxed volume is 3.0% larger. In the measured cell, the relaxed fractional coordinates put every atom within 0.14 Å of its measured place."], "notes_on_the_results": {"notes": ["Relaxed Li₂In₂SiSe₆: space group Cc, 22 atoms in the primitive cell, 25.83 Å³ per atom, 4.36 g/cm³", "Neighbours: Li1 has 4 Se (1 at 2.63, 2 at 2.66 and 1 at 2.67 Å) [LiSe₄, with angles of 87 to 122°]. Li2 has 4 Se at 2.64 to 2.75 Å [LiSe₄, with angles of 89 to 122°]. In1 and In2 have 4 Se at 2.61 to 2.64 Å [InSe₄ tetrahedron, angles 92 to 118°]. Si has 4 Se (1 at 2.25, 2 at 2.26 and 1 at 2.27 Å) [SiSe₄ tetrahedron, angles 104 to 116°]. Se1 and Se5 have 2 In at 2.61 to 2.62 Å and 2 Li at 2.66 to 2.68 Å. Se2, Se3, Se4 and Se6 have 1 Si at 2.25 to 2.27 Å, 1 In at 2.61 to 2.64 Å and 1 Li at 2.63 to 2.75 Å. The shortest Li–Si distance is 3.69 Å, In–Si 3.70 Å and In–In 3.89 Å.", "DFT ends in this structure both from the starting structure and from a learned potential's guess.", "Formation energy: −0.910 eV per atom, from bcc Li (space group Im-3m), fcc In (space group Fm-3m), Si (space group Fd-3m) and trigonal Se (space group P3_121).", "Magnetism: no moments survive from a start with parallel spins.", "Band gap (r²SCAN): 1.98 eV, direct, at Γ."]}, "run_times": {"this_calculation": ["The learned potential PET-MAD, first guess at the structure, which DFT may not use (22 atoms): 19 s on 4 vCPUs (AMD EPYC).", "ABINIT, r²SCAN single point, 3 runs (22 atoms): from 15 min (15 k-points, spin-polarised, light settings) to 18 min (32 k-points) on 16 vCPUs, summing to 50 min.", "The learned potential PET-OMat, finite-difference Hessian to precondition DFT's relaxation, 2 runs (22 atoms): 17 s each on 4 vCPUs (AMD EPYC).", "ABINIT, r²SCAN relaxation, 2 runs (22 atoms): 17 min (9 k-points, 4 steps) and 21 min (15 k-points, 3 steps) on 16 vCPUs (AMD EPYC).", "ABINIT, r²SCAN single point with band energies (22 atoms, 18 k-points, bands at 59 k-points): 19 min on 16 vCPUs (AMD EPYC).", "Together these used 29 vCPU-hours."]}}